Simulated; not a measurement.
{"formula": "BaMg2InGe", "space_group": "I4mm", "property": "relaxed structure and formation energy", "method": {"name": "r²SCAN", "program": "dft", "known_error": "On alloys and other crystals with few anions or none in our tests, it missed measured formation enthalpies by 0.05 eV per atom and volumes by 1.5% on average. Its competing phases and elements may have used any of our builds. Put on one zero, their energies agreed within 0.13 meV per atom in nine of ten, but about one magnetic run in fifty ended in another state."}, "notes": ["A learned potential took the relaxation's first steps, and DFT finished it. No distortion of lower symmetry was looked for, except any that an order of spins or orbitals brings, so the crystal may be unstable against one.", "The hull is built from a list of measured and predicted phases of these elements, in the same method. Most of those were relaxed by a learned potential and then loosely by DFT, which in a few left the potential's cell as it was.", "The states at the Fermi level are averaged over about 0.1 eV.", "Our list of phases has no other structure of this formula, so none was compared."], "values": {"formation_energy_eV_per_atom": -0.495, "energy_above_hull_meV_per_atom": 13, "cohesive_energy_eV_per_atom": 2.84, "band_gap_eV": 0.0, "states_at_fermi_level_per_eV_per_atom": 0.28, "unenhanced_sommerfeld_coefficient_mJ_per_K2_per_mol_of_atoms": 0.65, "density_g_per_cm3": 4.57, "volume_Å3_per_atom": 27.15, "magnetic_order": "none", "dimensions_of_bonding": 3, "is_polar": true, "nearest_neighbours_Å": {"In–Ge": 2.77, "Mg–Ge": 2.82, "Ba–Ge": 3.6}, "neighbours": {"Ba": "4 Ge at 3.60 Å, 4 In at 3.63 Å and 8 Mg (4 at 3.73 and 4 at 3.97 Å)", "Mg": "2 Ge at 2.82 Å, 2 In at 2.95 Å, 4 Mg at 3.34 Å and 4 Ba (2 at 3.73 and 2 at 3.97 Å)", "In": "1 Ge at 2.77 Å, 4 Mg at 2.95 Å and 4 Ba at 3.63 Å", "Ge": "1 In at 2.77 Å, 4 Mg at 2.82 Å and 4 Ba at 3.60 Å"}, "lowest_mixture_of_other_formulas": [{"formula": "Ba5Mg19Ge12", "space_group": "P-62m", "share_of_atoms": 0.514, "formation_energy_eV_per_atom": -0.485, "structure_is_by_analogy": true}, {"formula": "BaMg2In2", "space_group": "I4/mmm", "share_of_atoms": 0.25, "formation_energy_eV_per_atom": -0.421, "structure_is_from": "the Materials Project"}, {"formula": "BaIn2", "space_group": "Imma", "share_of_atoms": 0.15, "formation_energy_eV_per_atom": -0.655, "structure_is_from": "the Materials Project"}, {"formula": "BaMgGe", "space_group": "P4/nmm", "share_of_atoms": 0.086, "formation_energy_eV_per_atom": -0.643, "structure_is_from": "the Materials Project"}], "energy_above_that_mixture_meV_per_atom": 13}, "structure": {"cell": {"a": 4.722, "c": 12.177}, "sites": [["Ba", "2a", 0, 0, 0], ["Mg", "4b", 0, 0.5, 0.2376], ["In", "2a", 0, 0, 0.3828], ["Ge", "2a", 0, 0, 0.6103]], "relaxed_in": "r²SCAN", "before_relaxation": {"source": "a calculated one from the Open Quantum Materials Database", "space_group": "I4mm", "cell": {"a": 4.737, "c": 12.292}, "sites": [["Ba", "2a", 0, 0, 0], ["Mg", "4b", 0, 0.5, 0.2386], ["In", "2a", 0, 0, 0.3836], ["Ge", "2a", 0, 0, 0.6119]]}}, "notes_on_the_results": {"notes": ["The formation energy is relative to bcc Ba, hcp Mg, tetragonal In and diamond Ge.", "No moments survive from a start with parallel spins."]}, "run_times": {"relaxation_and_ground_state": ["The learned potential PET-MAD, first guess at the structure, which DFT may not use (5 atoms): 10 s on 4 vCPUs (AMD EPYC).", "r²SCAN single point, 4 runs (5 atoms): from 7 s (243 k-points, light settings) to 21 s (800 k-points) on 4 vCPUs (AMD EPYC), summing to 51 s.", "r²SCAN relaxation (5 atoms, 256 k-points, 5 steps): 16 s on 4 vCPUs (AMD EPYC).", "r²SCAN relaxation (5 atoms, 800 k-points, 3 steps): 11 s on 16 vCPUs (AMD EPYC).", "r²SCAN single point with band energies (5 atoms, 400 k-points, bands at 153 k-points): 16 s on 4 vCPUs (AMD EPYC).", "Together these used 9.1 vCPU-minutes."]}}